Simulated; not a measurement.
{"formula": "PbGaTeO6", "space_group": "P-31c", "property": "Bader charges", "method": {"name": "r²SCAN, with Bader's analysis of the density", "program": "our DFT code", "known_error": "In our tests on over 100 crystals, our DFT code's and VASP's mean charges of an element differed by 0.01 e in the median, and by about 0.3 e at most, in perchlorates, where our DFT code's match a calculation with all the electrons."}, "notes": ["A Bader charge is not an oxidation state: in a salt it's usually smaller, and in an alloy it also counts how the atoms share the space.", "Our own script averages the atoms' charges, and gives any maximum of the density on a bond between two like atoms of a non-metal or metalloid to those atoms.", "Electrons between the atoms, as in an electride, count as an atom's unless the density has a maximum there.", "The values leave out spin–orbit coupling."], "caution": "The crystal's structure or ground state is in some doubt; see the notes after the results.", "values": {"mean_charges_e": {"Pb": 1.82, "Ga": 2.02, "Te": 3.4, "O": -1.21}, "mean_basin_volumes_Å3": {"Pb": 17.8, "Ga": 7.0, "Te": 8.6, "O": 13.6}}, "structure": {"cell": {"a": 5.179, "c": 9.881}, "sites": [["Pb", "2b", 0, 0, 0], ["Ga", "2c", "1/3", "2/3", 0.25], ["Te", "2d", "2/3", "1/3", 0.25], ["O", "12i", 0.0068, 0.3731, 0.6423]], "relaxed_in": "r²SCAN", "starting_structure": "a calculated one from the Alexandria database"}, "ground_state": {"method": "r²SCAN", "program": "our DFT code", "energy_above_hull_meV_per_atom": 33, "magnetic_order": "none"}, "notes_on_the_results": {"notes": ["The remaining notes are on the crystal's structure and ground state.", "By the formula's charges, its Te has a partly filled s shell, so in the real crystal those ions may split into two valences and open a gap. In our tests BaBiO₃, SrBiO₃ and BiO₂ were metals with one Bi site, but had gaps in lower forms with two."]}, "run_times": {"this_property": ["Our DFT code, r²SCAN single point with Bader charges (18 atoms, 500 k-points): 17 s on 16 vCPUs (Intel Xeon)."]}}